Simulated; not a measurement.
{"formula": "CuAlTe2", "space_group": "I-42d", "property": "point defect", "of": {"defect": "N on Te's site"}, "method": {"name": "r²SCAN+rVV10 supercell at one k-point, searched from several starting structures in PBEsol, corrected for its size, and set against HSE06's band edges", "program": "VASP 6.6.1, with our DFT code for the band edges and the permittivity, and pydefect 0.10.1 for the correction", "known_error": "Twenty-four acceptors' levels were 0.26 eV from measured ones on average, and mostly too deep; formation energies were 0.5 eV off for Schottky and Frenkel pairs, nearly all in halides, and a like calculation of neutral oxygen vacancies was 0.8 eV off."}, "notes": ["Charges from +1 to −1 were calculated, in a supercell of 48 atoms whose images lie 11.2 Å apart. There, at one mean-value k-point, away from Γ, VASP relaxed eight defect structures with PBEsol, and then, with r²SCAN+rVV10, the best at each charge that the defect held. A relaxation stops, often at its first step in the second functional, once it is predicted to gain under 4 meV more in the first or 8 meV in the second, and that gain is counted. One that runs out of steps may have up to 50 meV left. The size correction (after Kumagai and Oba) uses a static permittivity of 9.9 to 10.3 by axis.", "N₂ is taken as no richer than at 1000 K and 1 bar, and all else is at 0 K.", "Only the nearest neighbours are listed, so longer bonds may be left out.", "The remaining notes are on the crystal's structure and ground state.", "r²SCAN+rVV10 puts Cu's and Ag's filled d levels too high, so such a compound's gap is typically 0.6 to 1.1 eV too narrow, and can close.", "With spin–orbit coupling a gap in r²SCAN+rVV10 is usually too narrow, so it needn't be nearer the real one than the gap without."], "caution": "Some of these results are doubtful; see the notes after them.", "structure": {"cell": {"a": 6.014, "c": 11.955}, "sites": [["Cu", "4a", 0, 0, 0], ["Al", "4b", 0, 0, 0.5], ["Te", "8d", 0.2408, 0.25, 0.125]], "relaxed_in": "r²SCAN+rVV10", "starting_structure": "a calculated one from the Materials Project"}, "values": {"host_band_gap_eV": 2.26, "stable_charges": [0, -1], "transition_levels": [{"charges": "0/-1", "above_valence_band_eV": 0.06, "below_conduction_band_eV": 2.21, "kind": "shallow acceptor"}], "formation_energy_with_fermi_level_at_valence_band_top_eV": {"0": 3.25, "-1": 3.31}, "formation_energy_with_fermi_level_in_mid_gap_eV": 2.17, "growth_for_these_energies": {"favours_the_defect": "most", "chemical_potentials_from_elements_at_0_K_eV": {"N": -1.9, "Te": 0.0}, "in_equilibrium_with": ["solid AlN from the Materials Project", "solid CuTe from the Materials Project"]}}, "ground_state": {"method": "r²SCAN+rVV10", "program": "our DFT code", "energy_above_hull_meV_per_atom": 0, "magnetic_order": "none"}, "notes_on_the_results": {"notes": ["Aligned by the mean electrostatic potential, HSE06's valence-band top lies 0.48 eV below r²SCAN+rVV10's, and its conduction-band bottom 0.07 eV above r²SCAN+rVV10's, whose gap is 1.71 eV with the supercell's settings. These values leave out spin–orbit coupling, which narrows the ground state's gap by 0.16 eV. Unless it is said below, a deep level stays put while those edges move, so its depth changes by that edge's shift.", "The level (0/−1) is shallow: no deeper state of its hole was found by a search that began in PBEsol, and a hydrogen-like model with a calculated band mass of 0.41 free-electron masses binds it by roughly 0.056 eV.", "At a charge of −1, it has 2 Al at 1.85 Å and 2 Cu at 2.00 Å, where Te had 2 Cu at 2.57 Å and 2 Al at 2.63 Å, and lies 0.4 Å off the site, and 2 Cu atoms have moved 0.8 Å towards the defect's site.", "With the Fermi level at the valence-band top, the formation energy is 4.93 eV at a charge of +1. By these runs that charge is never stable, and in a larger cell the defect may not keep it."]}, "run_times": {"this_property": ["Our DFT code, r²SCAN single point, 2 runs (8 atoms): 8 s (75 k-points) and 12 s (200 k-points) on 4 vCPUs (AMD EPYC).", "Our DFT code, r²SCAN single point with band energies, 3 runs (8 atoms): from 6 s (5×5×5 k-mesh, bands at 4 k-points) to 10 s (75 k-points, bands at 49 k-points) on 4 vCPUs (AMD EPYC), summing to 23 s.", "Our DFT code, HSE06 single point with band energies (8 atoms, 75 k-points, bands at 4 k-points): 73 s on 16 vCPUs (AMD EPYC).", "Our DFT code, r²SCAN DFPT Γ-point phonons, permittivity and Born charges with their ground state (8 atoms, 75 k-points, 7×7×7 k-mesh for the density and further k-points of its own for the field's response): 46 s on 16 vCPUs (AMD EPYC).", "pydefect, finite-size charge corrections, 7 runs: 2 to 3 s each on 4 vCPUs, summing to 16 s.", "Its runs, timed or not, include those on the perfect crystal, and any on an element, but not those behind its hull of competing phases."]}}